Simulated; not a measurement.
{"material": "amorphous SiO₂/largely crystalline HfO₂ with an oxide layer of 50% Ba and 50% In", "family": "dipole layers between amorphous silica and largely crystalline hafnia", "design": {"dopant": "In", "codopant": "Ba", "share": 50}, "added_cations_1e14_per_cm2": {"Ba": 3.63, "In": 3.63}, "method": "Learned potentials made this structure. NEP89 quenched the two films, and PET-MAD relaxed them, and then, with every mass set to 25 u, melted the middle of the stack at 5000 K, held it at 3200 K for 4.5 ps, cooled it to 1400 K in 9 ps and then to 100 K, and relaxed it. r²SCAN at 500 eV (PAW, Γ point, dipole correction) then relaxed it for up to 12 steps, towards 0.12 eV/Å. Atoms tagged 0 stayed where the potentials put them, and those tagged 2 moved as one body. The undoped stacks' and crystalline oxides' values were calculated beforehand in the DFT code, with the same PAW files. A threshold shift is the vacuum step of a blank, which is the same stack with a layer of HfO₂, less this stack's.", "check_against_measurements": "This method missed its check: for six elements, differences between mean shifts were 0.32 V off, where 0.25 was allowed and predicting no change gives 0.44. That supports a large change's direction, and not its size. The other quantities are unchecked. No measured shift was compared for Ba. No measured shift was compared for In.", "limits": "There is no silicon channel, gate metal or fixed charge, and the layer was put at the interface by hand. The potentials have no explicit long-range electrostatics. PET-MAD's energies favour large dipoles more than r²SCAN's do, so it probably exaggerates differences between layers. The slab's free faces can set its gap. The melt's height is fixed by an assumed volume for each oxide, which the added thickness mostly repeats.", "note": "This is one small glass. Its step scatters from glass to glass by 0.6 to 1.2 V, depending on the layer, so only the mean of many is a prediction. A state's shares are as the DFT code divides it among the atoms, and another division would give other shares.", "zero_of_the_shifts": "The blank only adds HfO₂ to HfO₂, which should shift nothing, yet its vacuum step lies 0.26 ± 0.05 V from that of the stack with no layer, for an unknown cause. So the zero of these shifts is unsure by about that much, and those from the blank were mostly more negative than the measured ones.", "threshold_shift_of_all_cells_V": {"mean": -0.942, "standard_error": 0.076, "cells": 127, "mean_from_the_stack_with_no_layer": -0.672}, "r2SCAN": {"vacuum_step_hafnia_less_silica_eV": -0.657, "slab_gap_eV": 3.228, "highest_filled_state_shares": {"O": 0.94, "Si": 0.0, "Hf": 0.04, "Ba": 0.0, "In": 0.01}, "lowest_empty_state_shares": {"O": 0.6, "Si": 0.06, "Hf": 0.07, "Ba": 0.05, "In": 0.23}, "threshold_shift_V": -1.168, "largest_force_left_eV_per_angstrom": 0.045, "dopants": {"Ba": {"effective_coordination_number": 5.25, "oxygen_bond_angstrom": 2.692, "share_of_its_oxygens_on_Si": 0.86, "share_of_its_oxygens_on_Hf": 0.23}, "In": {"effective_coordination_number": 4.6, "oxygen_bond_angstrom": 2.106, "share_of_its_oxygens_on_Si": 0.53, "share_of_its_oxygens_on_Hf": 0.47}}, "Si_O_Si_bridges": 39, "oxygens_on_one_Si": 19, "O_O_bonds": 0}, "structure_from_the_learned_potentials": {"cell_angstrom": [10.5, 10.5, 29.0], "elements": "O Si O O O O O O Si Si O O O Si O O O Si O O Si O O O Si Si O Si Si Si Si O O O O O O Si Si O Si O Si O O O O O Si Si O O O Si O O O Si O O Si O Si O O Si Si O O O O O Hf O O O Hf O O O O O O O O O Hf O Hf O O O O O O O Hf O O O O O Hf O Hf O O O Hf O Hf Hf Hf O O O Hf O Hf Hf O O O Hf Hf O Hf O Hf O O Hf O O O Hf O Hf Hf Hf O Hf O O O O Ba In In Ba O O O In O O In O O O Ba Ba", "tags": "110000110001111101010001101100011000100010010101110001001001010101101000212111222211222212122122111221111212222212121111211221222122111112122111111111111111111111", "positions_angstrom": [[0.286, 5.308, 12.021], [0.83, 1.09, 9.298], [7.84, 9.416, 5.619], [8.157, 5.403, 7.408], [1.144, 0.239, 5.866], [3.814, 4.537, 5.606], [9.161, 8.557, 13.03], [6.592, 0.995, 9.758], [5.002, 1.686, 6.141], [2.759, 5.348, 6.569], [5.724, 2.92, 5.395], [3.741, 10.468, 12.04], [4.354, 10.065, 9.574], [3.157, 9.799, 10.655], [8.315, 6.058, 12.227], [5.59, 4.361, 12.27], [7.448, 3.324, 8.917], [9.327, 4.991, 11.501], [1.737, 1.59, 7.988], [6.718, 9.054, 10.473], [8.158, 5.497, 5.781], [0.932, 2.723, 5.668], [3.029, 6.828, 5.987], [9.238, 5.019, 9.82], [8.5, 7.126, 13.489], [9.995, 9.21, 8.671], [9.89, 8.549, 10.109], [0.821, 1.271, 14.525], [6.322, 9.556, 6.185], [4.019, 7.942, 6.603], [8.679, 4.283, 8.458], [3.206, 4.861, 11.237], [5.289, 5.64, 9.945], [1.177, 5.092, 6.468], [6.14, 9.698, 7.803], [0.122, 8.522, 5.623], [0.383, 2.242, 13.204], [4.744, 5.787, 8.465], [5.435, 4.437, 5.85], [9.903, 0.354, 8.721], [4.686, 4.39, 10.958], [5.652, 0.36, 5.525], [0.051, 3.935, 6.246], [4.965, 9.351, 16.34], [9.838, 3.474, 7.64], [5.012, 3.056, 10.029], [8.956, 8.503, 7.659], [1.817, 0.111, 10.136], [9.932, 2.123, 11.86], [6.123, 2.385, 9.058], [4.578, 7.365, 8.04], [5.369, 8.294, 5.771], [9.338, 4.465, 5.292], [10.107, 0.726, 19.857], [8.583, 6.984, 5.38], [2.973, 9.179, 6.512], [0.271, 2.151, 10.428], [1.333, 9.26, 6.469], [5.412, 1.902, 7.686], [2.067, 0.388, 14.0], [9.041, 8.372, 6.037], [8.109, 9.168, 16.301], [1.845, 1.586, 6.368], [6.979, 7.457, 13.927], [5.596, 4.886, 7.412], [3.504, 10.252, 13.649], [5.959, 10.007, 9.402], [3.397, 1.702, 5.958], [8.927, 3.443, 11.918], [3.217, 5.222, 8.152], [0.969, 8.95, 8.026], [6.674, 5.241, 5.151], [6.392, 7.709, 23.422], [1.34, 2.276, 15.73], [10.348, 5.97, 23.796], [4.125, 4.573, 17.939], [5.083, 0.719, 19.69], [9.422, 2.314, 20.198], [2.29, 9.466, 23.843], [5.095, 9.458, 23.792], [2.609, 4.211, 22.019], [10.39, 4.222, 21.833], [9.568, 9.611, 20.136], [4.0, 2.481, 20.178], [2.291, 5.961, 23.837], [7.865, 0.712, 22.032], [6.391, 0.709, 23.419], [7.537, 9.463, 23.849], [10.47, 4.257, 19.729], [10.396, 0.713, 21.836], [7.155, 5.794, 16.497], [10.341, 2.474, 23.787], [2.615, 0.711, 22.028], [4.008, 7.452, 18.034], [5.146, 7.703, 21.834], [7.868, 7.716, 22.038], [5.44, 4.706, 16.414], [1.448, 8.695, 15.854], [6.52, 9.654, 19.702], [5.138, 4.208, 21.826], [2.285, 2.465, 23.838], [6.393, 5.943, 19.828], [5.163, 4.186, 19.709], [9.138, 7.654, 18.337], [3.211, 7.923, 16.083], [10.398, 7.727, 21.843], [2.241, 6.128, 16.464], [7.862, 4.217, 22.026], [3.729, 5.96, 22.309], [7.532, 2.463, 23.838], [8.98, 5.966, 22.322], [1.141, 4.215, 23.416], [2.554, 5.991, 18.459], [5.144, 0.705, 21.831], [1.141, 5.854, 19.99], [5.094, 5.954, 23.788], [5.2, 7.807, 19.606], [6.537, 3.985, 18.119], [0.082, 7.613, 19.74], [7.812, 5.954, 18.439], [5.09, 2.461, 23.785], [9.04, 4.136, 18.296], [1.568, 7.851, 18.614], [1.147, 7.716, 23.426], [1.142, 0.715, 23.421], [5.581, 2.874, 15.634], [3.731, 9.462, 22.315], [7.537, 5.959, 23.847], [8.975, 2.466, 22.313], [3.842, 1.154, 17.79], [10.347, 9.474, 23.807], [3.725, 2.462, 22.308], [3.906, 5.924, 20.179], [9.078, 0.737, 18.446], [4.034, 9.514, 20.173], [7.821, 2.424, 18.618], [6.573, 0.955, 17.75], [6.387, 4.21, 23.414], [8.005, 9.406, 18.306], [8.984, 9.466, 22.327], [2.616, 7.714, 22.031], [5.126, 0.875, 16.318], [1.082, 0.942, 19.299], [9.174, 5.908, 20.176], [4.73, 6.419, 15.461], [6.542, 2.343, 20.065], [0.911, 4.909, 14.609], [9.999, 8.878, 15.278], [6.44, 7.807, 15.906], [1.49, 6.398, 10.111], [6.653, 7.766, 18.114], [4.681, 0.672, 14.318], [8.864, 0.92, 11.933], [8.549, 9.492, 11.343], [1.476, 3.902, 18.452], [10.048, 0.408, 14.916], [1.934, 2.011, 17.757], [9.523, 6.748, 14.699], [2.937, 8.251, 10.9], [3.601, 8.698, 14.098], [4.894, 7.099, 12.445], [6.454, 2.215, 12.969]]}, "structure_after_r2SCAN": {"cell_angstrom": [10.5, 10.5, 29.0], "elements": "O Si O O O O O O Si Si O O O Si O O O Si O O Si O O O Si Si O Si Si Si Si O O O O O O Si Si O Si O Si O O O O O Si Si O O O Si O O O Si O O Si O Si O O Si Si O O O O O Hf O O O Hf O O O O O O O O O Hf O Hf O O O O O O O Hf O O O O O Hf O Hf O O O Hf O Hf Hf Hf O O O Hf O Hf Hf O O O Hf Hf O Hf O Hf O O Hf O O O Hf O Hf Hf Hf O Hf O O O O Ba In In Ba O O O In O O In O O O Ba Ba", "tags": "110000110001111101010001101100011000100010010101110001001001010101101000212111222211222212122122111221111212222212121111211221222122111112122111111111111111111111", "positions_angstrom": [[0.158, 5.274, 12.038], [0.798, 1.11, 9.277], [7.84, 9.416, 5.619], [8.157, 5.403, 7.408], [1.144, 0.239, 5.866], [3.814, 4.537, 5.606], [9.057, 8.468, 12.936], [6.566, 0.963, 9.749], [5.002, 1.686, 6.141], [2.759, 5.348, 6.569], [5.724, 2.92, 5.395], [3.67, 10.306, 11.869], [4.273, 10.096, 9.424], [3.074, 9.723, 10.468], [8.154, 6.006, 12.112], [5.448, 4.312, 12.284], [7.448, 3.324, 8.917], [9.22, 4.96, 11.468], [1.737, 1.59, 7.988], [6.577, 9.021, 10.46], [8.158, 5.497, 5.781], [0.932, 2.723, 5.668], [3.029, 6.828, 5.987], [9.232, 5.033, 9.791], [8.296, 7.075, 13.368], [9.995, 9.21, 8.671], [9.854, 8.538, 10.098], [0.647, 1.174, 14.364], [6.322, 9.556, 6.185], [4.019, 7.942, 6.603], [8.679, 4.283, 8.458], [3.123, 4.778, 11.078], [5.288, 5.588, 9.938], [1.177, 5.092, 6.468], [6.14, 9.698, 7.803], [0.122, 8.522, 5.623], [0.21, 2.222, 13.115], [4.744, 5.787, 8.465], [5.435, 4.437, 5.85], [9.903, 0.354, 8.721], [4.627, 4.342, 10.923], [5.652, 0.36, 5.525], [0.051, 3.935, 6.246], [4.683, 9.225, 16.124], [9.838, 3.474, 7.64], [5.026, 3.0, 10.041], [8.956, 8.503, 7.659], [1.742, 0.099, 10.101], [9.805, 2.102, 11.756], [6.135, 2.366, 9.05], [4.578, 7.365, 8.04], [5.369, 8.294, 5.771], [9.338, 4.465, 5.292], [9.79, 0.604, 19.563], [8.583, 6.984, 5.38], [2.973, 9.179, 6.512], [0.22, 2.185, 10.373], [1.333, 9.26, 6.469], [5.412, 1.902, 7.686], [1.845, 0.307, 13.705], [9.041, 8.372, 6.037], [7.813, 9.101, 16.034], [1.845, 1.586, 6.368], [6.771, 7.5, 13.687], [5.596, 4.886, 7.412], [3.281, 10.136, 13.439], [5.884, 9.999, 9.375], [3.397, 1.702, 5.958], [8.787, 3.41, 11.81], [3.217, 5.222, 8.152], [0.969, 8.95, 8.026], [6.674, 5.241, 5.151], [6.03, 7.564, 23.105], [1.217, 2.128, 15.57], [9.987, 5.825, 23.478], [3.794, 4.41, 17.617], [4.762, 0.564, 19.401], [9.073, 2.186, 19.89], [1.929, 9.321, 23.525], [4.734, 9.312, 23.474], [2.247, 4.066, 21.701], [10.028, 4.077, 21.515], [9.231, 9.483, 19.818], [3.629, 2.343, 19.85], [1.929, 5.815, 23.519], [7.503, 0.567, 21.714], [6.029, 0.564, 23.101], [7.175, 9.317, 23.531], [10.13, 4.128, 19.422], [10.034, 0.568, 21.518], [6.852, 5.655, 16.189], [9.979, 2.328, 23.469], [2.253, 0.566, 21.71], [3.713, 7.294, 17.76], [4.784, 7.558, 21.516], [7.506, 7.571, 21.72], [5.138, 4.571, 16.106], [1.201, 8.686, 15.671], [6.193, 9.515, 19.407], [4.776, 4.063, 21.509], [1.923, 2.32, 23.52], [6.053, 5.796, 19.514], [4.834, 4.036, 19.389], [8.836, 7.515, 18.01], [2.922, 7.816, 15.848], [10.036, 7.582, 21.525], [1.935, 6.039, 16.189], [7.5, 4.072, 21.708], [3.367, 5.815, 21.992], [7.17, 2.317, 23.52], [8.618, 5.821, 22.004], [0.779, 4.069, 23.098], [2.232, 5.851, 18.194], [4.782, 0.56, 21.514], [0.79, 5.725, 19.696], [4.732, 5.808, 23.47], [4.894, 7.674, 19.31], [6.223, 3.858, 17.816], [-0.248, 7.481, 19.426], [7.492, 5.822, 18.138], [4.728, 2.316, 23.467], [8.733, 4.003, 17.96], [1.268, 7.718, 18.346], [0.785, 7.571, 23.108], [0.78, 0.57, 23.103], [5.326, 2.727, 15.38], [3.369, 9.316, 21.997], [7.175, 5.814, 23.529], [8.613, 2.321, 21.995], [3.598, 0.988, 17.554], [9.985, 9.329, 23.489], [3.364, 2.317, 21.99], [3.562, 5.759, 19.871], [8.798, 0.616, 18.144], [3.703, 9.369, 19.861], [7.508, 2.295, 18.304], [6.343, 0.786, 17.447], [6.025, 4.065, 23.097], [7.702, 9.3, 18.023], [8.622, 9.321, 22.009], [2.254, 7.569, 21.713], [4.871, 0.734, 16.077], [0.777, 0.844, 19.06], [8.826, 5.761, 19.857], [4.455, 6.311, 15.17], [6.205, 2.207, 19.738], [0.48, 4.718, 14.638], [9.751, 8.815, 15.126], [6.152, 7.69, 15.656], [1.364, 6.278, 10.047], [6.362, 7.633, 17.838], [4.464, 0.533, 14.103], [8.767, 0.879, 11.786], [8.437, 9.437, 11.279], [1.146, 3.81, 18.146], [9.851, 0.346, 14.752], [1.745, 1.918, 17.605], [9.212, 6.664, 14.635], [2.85, 8.165, 10.603], [3.305, 8.586, 13.884], [4.684, 7.051, 12.312], [6.247, 2.052, 12.776]]}, "run_times": ["melt and quench of 2 cells with the learned potential PET-MAD, 64 runs (162 atoms): 2,210 to 11,181 s each on 4 vCPUs (AMD EPYC, Intel Xeon).", "r²SCAN relaxation, 127 runs (162 atoms): 112 to 1,257 s each on 16 vCPUs (AMD EPYC, Intel Xeon).", "HSE06 single point, 4 runs (162 atoms): 539 to 985 s each on 16 vCPUs (AMD EPYC, Intel Xeon)."]}